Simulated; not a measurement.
{"formula": "BaMg2Se3", "space_group": "Immm", "property": "phonon spectrum", "method": {"name": "harmonic phonons by finite displacements in r²SCAN+rVV10", "program": "The DFT code for the forces and phonopy 4.13 for the interpolation, with our own scripts for the force constants and sums", "known_error": "In our tests of r²SCAN on insulators without moments, the highest optical frequency at Γ, without any longitudinal shift, was typically 1.3% from the measured one (91 crystals) and the entropy at 298 K 1.2% (62), with nine in ten within about 6 and 4%, but one soft polar mode was 30% too low."}, "notes": ["The force constants are from frozen waves at 5 distinct wavevectors, on a superlattice that is at least 8 Å across.", "The LO–TO splitting is from Born charges and ε∞ found by perturbation theory with r²SCAN.", "The optical frequencies at Γ are without the shift of the longitudinal modes.", "On a superlattice under 10 Å across the displacements may be off by 5% or more, since it has few of the long waves on which they rest.", "The sums over the modes are given whether or not the crystal survives to each temperature, and leave out anharmonicity and thermal expansion.", "An instability between the calculated wavevectors could be missed, as could a weak one to a uniform strain.", "The Debye temperature is that of a Debye spectrum with the same mean frequency, and can lie far from the usual one, which rests on the sound waves.", "The dispersion's lines are in the reciprocal axes of the conventional cell, and run from Γ up to the wave that doubles the primitive cell. A point with * is interpolated, which is least sure for the lowest branches, and can make a real mode imaginary. At ζ = 0 the longitudinal modes have their shift for that direction. On a superlattice under 10 Å across, a low mode with * can be off by half or more, as one was in our test of HfVGe.", "Wavevectors q are in the reciprocal axes of the conventional cell.", "The remaining notes are on the crystal's structure and ground state.", "The gap in r²SCAN+rVV10 is typically 20 to 30% too narrow, by our tests."], "structure": {"cell": {"a": 4.222, "b": 5.46, "c": 13.593}, "sites": [["Ba", "2a", 0, 0, 0], ["Mg", "4i", 0, 0, 0.31], ["Se", "2c", 0.5, 0.5, 0], ["Se", "4j", 0.5, 0, 0.1963]], "relaxed_in": "r²SCAN+rVV10", "starting_structure": "a calculated one from the Alexandria database"}, "values": {"has_imaginary_modes": false, "highest_frequency_cm-1": 339, "optical_frequencies_at_gamma_cm-1": [46, 64, 76, 93, 103, 107, 122, 133, 171, 184, 214, 237, 242, 284, 288], "highest_longitudinal_frequency_at_gamma_cm-1": 339, "frequencies_at_zone_boundary_cm-1": {"q = (0, 0, 1)": [33, 43, 48, 68, 68, 70, 98, 105, 113, 118, 120, 156, 184, 214, 239, 241, 315, 316], "q = (1/2, 1/2, 0)": [45, 68, 79, 87, 94, 105, 109, 116, 118, 124, 165, 183, 199, 202, 275, 276, 281, 293], "q = (1/2, 0, 1/2)": [53, 65, 73, 90, 92, 99, 106, 109, 111, 127, 150, 171, 198, 198, 255, 259, 277, 279], "q = (0, 1/2, 1/2)": [56, 61, 63, 73, 80, 92, 94, 106, 118, 131, 156, 176, 220, 232, 239, 242, 306, 312]}, "dispersion_cm-1": {"(ζ, 0, 0)": {"ζ = 0": [0, 0, 0, 46, 64, 93, 101, 103, 107, 122, 133, 171, 184, 214, 242, 284, 288, 290], "ζ = 1/4*": [44, 45, 69, 70, 80, 82, 102, 106, 117, 131, 140, 166, 189, 209, 248, 270, 279, 288], "ζ = 1/2*": [53, 62, 78, 87, 91, 101, 105, 110, 111, 125, 154, 169, 197, 199, 254, 264, 272, 279], "ζ = 3/4*": [48, 49, 67, 83, 84, 92, 98, 106, 115, 119, 140, 154, 187, 210, 243, 264, 286, 297], "ζ = 1": [33, 43, 48, 68, 68, 70, 98, 105, 113, 118, 120, 156, 184, 214, 239, 241, 315, 316]}, "(0, ζ, 0)": {"ζ = 0": [0, 0, 0, 46, 70, 76, 93, 107, 120, 122, 133, 171, 214, 237, 242, 274, 284, 288], "ζ = 1/4*": [34, 42, 60, 62, 76, 89, 91, 105, 105, 141, 149, 165, 216, 237, 242, 260, 291, 300], "ζ = 1/2*": [55, 61, 62, 74, 84, 92, 93, 98, 123, 133, 153, 176, 225, 228, 239, 242, 306, 310], "ζ = 3/4*": [45, 57, 61, 65, 67, 88, 90, 104, 115, 124, 157, 158, 204, 215, 239, 241, 312, 314], "ζ = 1": [33, 43, 48, 68, 68, 70, 98, 105, 113, 118, 120, 156, 184, 214, 239, 241, 315, 316]}, "(0, 0, ζ)": {"ζ = 0": [0, 0, 0, 46, 64, 76, 103, 107, 116, 122, 133, 173, 184, 214, 237, 242, 288, 339], "ζ = 1/4*": [12, 16, 27, 46, 65, 75, 102, 107, 109, 121, 136, 170, 184, 214, 237, 241, 291, 337], "ζ = 1/2*": [23, 30, 46, 53, 66, 72, 99, 101, 106, 120, 138, 163, 184, 214, 238, 241, 299, 331], "ζ = 3/4*": [30, 40, 47, 67, 68, 69, 99, 99, 105, 119, 132, 157, 184, 214, 239, 241, 307, 323], "ζ = 1": [33, 43, 48, 68, 68, 70, 98, 105, 113, 118, 120, 156, 184, 214, 239, 241, 315, 316]}}, "density_of_states": {"bin_width_cm-1": 20, "percent_of_modes": [0, 1, 8, 12, 14, 13, 8, 5, 5, 4, 7, 1, 5, 7, 7, 3, 0]}, "mean_frequency_cm-1": 151, "mean_frequency_by_element_cm-1": {"Ba": 73, "Mg": 228, "Se": 125}, "debye_temperature_of_the_mean_frequency_K": 289, "widest_gap_cm-1": 0, "zero_point_energy_meV_per_atom": 28.1, "vibrational_free_energy_meV_per_atom": {"50 K": 27, "100 K": 22, "200 K": 0, "298 K": -34, "600 K": -180, "1000 K": -433}, "vibrational_entropy_J_per_K_mol_atoms": {"50 K": 5.2, "100 K": 14.3, "200 K": 28.1, "298 K": 37.3, "600 K": 54.3, "1000 K": 66.9}, "isochoric_heat_capacity_J_per_K_mol_atoms": {"50 K": 9.4, "100 K": 17.0, "200 K": 22.2, "298 K": 23.6, "600 K": 24.6, "1000 K": 24.8}, "isochoric_specific_heat_at_298_K_J_per_g_K": 0.335, "mean_on_site_force_constant_N_per_m": {"Ba": 49, "Mg": 81, "Se": 87}, "rms_displacement_along_one_axis_at_298_K_Å": {"Ba": 0.117, "Mg": 0.107, "Se": 0.103}, "rms_displacement_along_one_axis_at_0_K_Å": {"Ba": 0.043, "Mg": 0.06, "Se": 0.045}, "rms_displacement_by_axis_at_298_K_Å": {"Ba": {"a": 0.106, "b": 0.131, "c": 0.112}, "Mg": {"a": 0.109, "b": 0.111, "c": 0.099}, "Se": {"a": 0.115, "b": 0.096, "c": 0.097}}}, "ground_state": {"method": "r²SCAN+rVV10", "program": "dft", "energy_above_hull_meV_per_atom": 34, "magnetic_order": "none"}, "notes_on_the_results": {"notes": ["The zone's boundary is listed only where a wave doubles the cell. The softest mode there has 64% of its kinetic energy on Se and 36% on Ba, and moves the atoms mostly along a. Se moves furthest.", "The spectrum has no gap wider than 6 cm⁻¹."]}, "run_times": {"this_property": ["r²SCAN+rVV10 single point, 9 runs (6 atoms, 192 k-points): 17 to 40 s each on 4 vCPUs (AMD EPYC), summing to 3.8 min.", "r²SCAN+rVV10 single point, 23 runs (12 atoms, 96 k-points): 11 to 17 s each on 16 vCPUs (AMD EPYC), summing to 5.0 min.", "r²SCAN DFPT permittivity and Born charges with their ground state (6 atoms, 120 k-points, further k-points of its own for the field's response): 17 s on 16 vCPUs (AMD EPYC).", "phonopy, phonon spectrum and thermal properties from given force constants (6 atoms): 2 s on 4 vCPUs (AMD EPYC).", "phonopy, phonon density of states from given force constants (6 atoms): 2 s on 4 vCPUs (AMD EPYC).", "phonopy, phonon dispersion from given force constants (6 atoms): 2 s on 4 vCPUs (AMD EPYC).", "Together these used 1.7 vCPU-hours."]}}